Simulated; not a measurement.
{"subject": "A step of wet etching: the W–O bond of WO₂(OH)–OWO₂OH, attacked in water by HF, with 3 further water molecules", "context": "The cluster is a free molecule that stands for one site of WO₃, as on the metal in an oxidising bath, with no lattice to hold it. A metal starts with at most four neighbours here, fewer than it has in many solids, and so may react far more easily than its film. Its levels include its uptake of water, which is taken to be fast, so they aren't like for like with a nonmetal's. It can take up only the case's own few waters, which it shares with any second metal, so it may still have too few. The etchant is met in dilute HF. Clusters and etchants are crossed systematically, so this needn't be a workable etch, and one step's rate isn't a film's etch rate.", "cluster_smiles": "[O]=[W](=[O])([OH])[O:2][W:1](=[O])(=[O])[OH]", "etchant_smiles": "[FH:3]", "numbered_atoms": "1 is the centre, 2 leaves it, and 3 or an atom like it attacks. Protons on N, O, S and halogens are free to move, so the names are of the starting forms.", "total_charge": 0, "method": {"search": "A learned potential (OrbMol-v2), with a correction for the solvent that we fitted to DFT, searched at random for the complexes, intermediates and saddles, with protons passing directly or by way of the other molecules. It kept only paths on which the named etchant breaks the named bond, though a water may bind the centre too, and which leave the cluster's other bonds whole. So an attack by another of the molecules, on another bond or on a capping group may be faster. It also left out structures with a further bridge to a metal, which can be much lower. Most of that search ran on a quicker network that we taught to copy the potential, which then refined the lowest. A second search tried more of the waters on each metal, and other ways of sharing them and their protons, at the minima and saddles of the likelier paths, and a third did so again at those that then seemed to decide the barrier. DFT converged those that seemed clearly lower, and ωB97M-V chose among them. B3LYP-D4 binds each of a metal's ligands about 10 kJ/mol more weakly than ωB97M-V. That, and its liking for H₃O⁺, were then allowed for in choosing those forms, the paths and the side wells. All structures are closed shells, so no path by way of radicals, or of the solid's own electrons and holes, was searched.", "structures_and_vibrations": "B3LYP-D4 in PySCF, in a C-PCM continuum of water with SMD's radii (but at least 2 Å for metals), then converged the lowest candidates, followed each saddle downhill to both its ends by relaxations in short steps, and gave the vibrations, by differences of its forces. Its basis is def2-SVP on H to F, and def2-TZVP on heavier atoms without the main groups' f functions, with diffuse functions on N, chalcogens and halogens. Every structure, vibration and energy here is from DFT or beyond. ", "energies": "Final energies are single points by PySCF, in the def2-TZVPD basis with density fitting, in SMD's continuum of water at 25 °C, with SMD18's radii for Br and I and at least 2 Å for each metal. Elements past Kr have def2's scalar-relativistic core potentials, and there is no other relativity, no spin–orbit coupling and no counterpoise correction. The second continuum is C-PCM, with 1.2 times the van der Waals radii (1.32 Å for H, and at least 2.4 Å for metals) and no surface tensions. The values in a vacuum are on the same structures. There most ions with two or more negative charges don't bind their last electrons, which only the basis holds in. CCSD(T) is a composite estimate of its basis limit in a vacuum, with ωB97M-V's solvation energy added: Hartree–Fock in quadruple zeta, MP2's correlation extrapolated from triple and quadruple zeta (both by PySCF), and Psi4's DLPNO-CCSD(T) less its local MP2 in triple zeta, with its normal cut-offs, but for a tight one on pairs and looser ones on triples. The bases are jun-cc-pV(n+d)Z for H, B to F and Al to Cl, cc-pwCVnZ for the d block, and aug-cc-pwCVnZ less its highest diffuse shell for the heavier p block, with core potentials from Cu on. The d block's outer cores and the heavier p block's d shells are correlated, and other cores are frozen. On 14 small reactions of ours, the local approximation was 0.014 eV (0.6% of their mean size) from canonical CCSD(T) on average, and at most 0.04 eV (3%), and bound every complex a little too weakly.", "charges_and_bond_orders": "Charges, Wiberg's bond orders (both in intrinsic atomic orbitals) and frontier levels are ωB97M-V's in SMD. Atoms are numbered by their lines in that point's own structure, and angles are in degrees.", "free_energies": "A free energy adds to each method's energy the zero-point and thermal terms of a rigid rotor and harmonic oscillator, with Grimme's free-rotor entropy for soft modes, at 1 mol/L. Each state is the lowest arrangement that was found for it, with no symmetry number or entropy of conformers, so values are for one bond. Changes of conformer and of hydrogen bonds, the moves of protons away from an intermediate's centre or within the reactants' and products' complexes, and a metal's uptake of water are all taken to be fast.", "barriers_and_rates": "The barrier is the largest rise in free energy along the path, from the separate reactants, their complex, or any intermediate that is reached before that rise's top. B3LYP-D4, with estimated thermal terms, judges which minima off the path are so reached. But where such a minimum seemed deep enough to raise the barrier, and its way in lay within about 30 kJ/mol of that top, ωB97M-V at 25 °C settles it for all methods. Every method's barrier is along the path that is lowest by ωB97M-V, which needn't be its own lowest. Rates are Eyring's, with no tunnelling or recrossing. The continuum is that of pure water at 25 °C at every temperature, which is a rough stand-in for a hot or concentrated bath, and its own entropy is counted in the energy. Bringing molecules together costs a gas's entropy here, so a barrier from the separate reactants probably grows too fast with temperature, by roughly 15 kJ/mol in 100 K, and these rates give no reliable activation energy."}, "known_errors": "These calculations missed their check against measurements, in every method. On 31 measured rates of molecules in water, ωB97M-V's barriers are 13 kJ/mol (17%) off on average, which is over a hundredfold in rate. It orders 49 of 53 clearly different pairs of molecules' rates rightly, but its differences are about as far off as the measured ones are large. Against 19 etch rates of Si, Ge and their compounds, each taken as one site's barrier, it's 27 kJ/mol (30%) off, and orders only 16 of 21 clear pairs rightly, so it doesn't predict selectivities. Its 22 activation energies are 30 kJ/mol (51%) too low on average. No molecule tested an oxidation, fluoride's attack on Si, or any bond of Si or Ge but Si–O, and nothing tested HfO₂, ZrO₂, a low-k film or any III–V compound but AlN. For metals, ωB97M-V's barriers are 15 kJ/mol (29%) too low on average for eight exchanges on dissolved Al and Ga. Against nine etch rates of metals' oxides they are 44 (54%) too low, and order only 8 of 14 clear pairs rightly. In our own tests, three new searches in place of the one, with an earlier and less thorough way of following them up, moved 102 barriers by 4 kJ/mol (6%) on average, 13 of them by over 10, and by at most 26. Converging and vibrating the structures again in a triple-zeta basis on every atom moved 21 smaller cases' barriers by 1.2 kJ/mol (1.4%) on average, and by at most 4. The forces leave out the grid's response. Adding it, on a finer grid, moved 34 structures' free energies by 0.3 kJ/mol on average (0.4% of a typical barrier), and by at most 3.", "separate_reactants": {"about": "The zero of every level is the cluster alone at 1 mol/L, and the etchant together with its waters at 1 mol/L, each in the continuum. Its metal has taken up no more water there, so the other levels include any that it then binds.", "cluster": {"centre": "W6", "centre's_charge": 2.16, "centre's_neighbours": [{"atoms": "W6–O5", "group": "O(W), which leaves", "length_ang": 1.892, "bond_order": 0.8, "charge": -0.81, "hydrogen_bonds_accepted": 0}, {"atoms": "W6–O7", "group": "OH", "length_ang": 1.877, "bond_order": 0.91, "charge": -0.78, "hydrogen_bonds_accepted": 0, "angle_from_the_leaving_atom": 113}, {"atoms": "W6–O8", "group": "O", "length_ang": 1.726, "bond_order": 1.68, "charge": -0.71, "hydrogen_bonds_accepted": 0, "angle_from_the_leaving_atom": 110}, {"atoms": "W6–O9", "group": "O", "length_ang": 1.725, "bond_order": 1.69, "charge": -0.71, "hydrogen_bonds_accepted": 0, "angle_from_the_leaving_atom": 109}], "highest_filled_eV": -11.31, "lowest_empty_eV": 0.129, "imaginary_modes_counted_as_real_per_cm": ["20i"]}, "etchant_with_its_waters": {"molecules": "HF + 3 H₂O", "highest_filled_eV": -11.694}}, "mechanism": "binding first: the metal takes a new group, beside its waters or in place of one, and the bond breaks afterwards", "lowest_path_found": [{"point": "the reactants' complex", "molecules": "W₂H₈O₁₀ + HF", "free_energy_at_25_C_kJ_per_mol": {"ωB97M-V": -21.5, "PBE0-D3(BJ)": -8.7, "r²SCAN-D4": -26.6, "LC-ωPBE-D3(BJ)": -21.4, "CCSD(T)": -9.9, "ωB97M-V in C-PCM": -40.7}, "energy_without_thermal_terms_by_ωB97M-V_kJ_per_mol": -96.1, "centre": "W6", "centre's_charge": 2.08, "centre's_neighbours": [{"atoms": "W6–O5", "group": "O(W), which leaves", "length_ang": 1.94, "bond_order": 0.71, "charge": -0.82, "hydrogen_bonds_accepted": 0}, {"atoms": "W6–O7", "group": "OH", "length_ang": 1.923, "bond_order": 0.81, "charge": -0.81, "hydrogen_bonds_accepted": 0, "angle_from_the_leaving_atom": 152}, {"atoms": "W6–O8", "group": "O", "length_ang": 1.724, "bond_order": 1.74, "charge": -0.66, "hydrogen_bonds_accepted": 0, "angle_from_the_leaving_atom": 100}, {"atoms": "W6–O9", "group": "O", "length_ang": 1.768, "bond_order": 1.43, "charge": -0.72, "hydrogen_bonds_accepted": 1, "angle_from_the_leaving_atom": 96}, {"atoms": "W6–O12", "group": "OH₂", "length_ang": 2.262, "bond_order": 0.27, "charge": -0.72, "hydrogen_bonds_accepted": 0, "angle_from_the_leaving_atom": 78}, {"atoms": "W6–O13", "group": "OH₂", "length_ang": 2.382, "bond_order": 0.19, "charge": -0.73, "hydrogen_bonds_accepted": 0, "angle_from_the_leaving_atom": 82}]}, {"point": "saddle 1", "what": "Between the two ends of its descents, W6–F10 forms.", "unstable_mode_per_cm": "50i", "that_mode_mostly_changes": ["W6–F10"], "free_energy_at_25_C_kJ_per_mol": {"ωB97M-V": -15.1, "PBE0-D3(BJ)": -6.6, "r²SCAN-D4": -22.5, "LC-ωPBE-D3(BJ)": -16.9, "CCSD(T)": -4.7, "ωB97M-V in C-PCM": -34.7}, "energy_without_thermal_terms_by_ωB97M-V_kJ_per_mol": -81.3, "centre": "W6", "centre's_charge": 2.12, "centre's_neighbours": [{"atoms": "W6–O5", "group": "O(W), which leaves", "length_ang": 1.849, "bond_order": 0.93, "charge": -0.81, "hydrogen_bonds_accepted": 0}, {"atoms": "W6–O7", "group": "O", "length_ang": 1.733, "bond_order": 1.65, "charge": -0.73, "hydrogen_bonds_accepted": 0, "angle_from_the_leaving_atom": 108}, {"atoms": "W6–O8", "group": "O", "length_ang": 1.735, "bond_order": 1.63, "charge": -0.75, "hydrogen_bonds_accepted": 0, "angle_from_the_leaving_atom": 109}, {"atoms": "W6–O9", "group": "OH", "length_ang": 1.89, "bond_order": 0.87, "charge": -0.8, "hydrogen_bonds_accepted": 0, "angle_from_the_leaving_atom": 115}, {"atoms": "W6–F10", "group": "FH", "length_ang": 3.01, "bond_order": 0.04, "charge": -0.57, "hydrogen_bonds_accepted": 1, "angle_from_the_leaving_atom": 77}]}, {"point": "intermediate 1", "what": "an intermediate with the bond whole, and a new group other than water on the metal", "molecules": "W₂H₉O₁₀F", "free_energy_at_25_C_kJ_per_mol": {"ωB97M-V": -63.6, "PBE0-D3(BJ)": -41.0, "r²SCAN-D4": -64.4, "LC-ωPBE-D3(BJ)": -63.0, "CCSD(T)": -61.3, "ωB97M-V in C-PCM": -98.0}, "energy_without_thermal_terms_by_ωB97M-V_kJ_per_mol": -144.1, "centre": "W6", "centre's_charge": 2.09, "centre's_neighbours": [{"atoms": "W6–O5", "group": "O(W), which leaves", "length_ang": 1.896, "bond_order": 0.81, "charge": -0.83, "hydrogen_bonds_accepted": 0}, {"atoms": "W6–O7", "group": "O", "length_ang": 1.736, "bond_order": 1.66, "charge": -0.72, "hydrogen_bonds_accepted": 0, "angle_from_the_leaving_atom": 100}, {"atoms": "W6–O8", "group": "O", "length_ang": 1.736, "bond_order": 1.66, "charge": -0.72, "hydrogen_bonds_accepted": 0, "angle_from_the_leaving_atom": 100}, {"atoms": "W6–F10", "group": "F", "length_ang": 1.936, "bond_order": 0.58, "charge": -0.57, "hydrogen_bonds_accepted": 0, "angle_from_the_leaving_atom": 151}, {"atoms": "W6–O11", "group": "OH₂", "length_ang": 2.333, "bond_order": 0.22, "charge": -0.74, "hydrogen_bonds_accepted": 0, "angle_from_the_leaving_atom": 82}, {"atoms": "W6–O12", "group": "OH₂", "length_ang": 2.304, "bond_order": 0.23, "charge": -0.74, "hydrogen_bonds_accepted": 0, "angle_from_the_leaving_atom": 80}]}, {"point": "saddle 2", "what": "Between the two ends of its descents, H18 moves from O12 to O5.", "unstable_mode_per_cm": "643i", "that_mode_mostly_changes": ["O12–H18", "O5–H18"], "free_energy_at_25_C_kJ_per_mol": {"ωB97M-V": -6.9, "PBE0-D3(BJ)": -3.2, "r²SCAN-D4": -19.6, "LC-ωPBE-D3(BJ)": -11.2, "CCSD(T)": 2.2, "ωB97M-V in C-PCM": -24.6}, "energy_without_thermal_terms_by_ωB97M-V_kJ_per_mol": -69.9, "centre": "W6", "centre's_charge": 2.16, "centre's_neighbours": [{"atoms": "W6–O5", "group": "OH(W), which leaves", "length_ang": 1.904, "bond_order": 0.82, "charge": -0.84, "hydrogen_bonds_accepted": 0}, {"atoms": "W6–O7", "group": "O", "length_ang": 1.732, "bond_order": 1.65, "charge": -0.71, "hydrogen_bonds_accepted": 1, "angle_from_the_leaving_atom": 98}, {"atoms": "W6–O8", "group": "O", "length_ang": 1.731, "bond_order": 1.65, "charge": -0.69, "hydrogen_bonds_accepted": 1, "angle_from_the_leaving_atom": 100}, {"atoms": "W6–F10", "group": "F", "length_ang": 1.934, "bond_order": 0.59, "charge": -0.56, "hydrogen_bonds_accepted": 0, "angle_from_the_leaving_atom": 152}, {"atoms": "W6–O11", "group": "OH₂", "length_ang": 2.16, "bond_order": 0.35, "charge": -0.71, "hydrogen_bonds_accepted": 0, "angle_from_the_leaving_atom": 77}], "other_changing_bonds": [{"atoms": "O5–H18", "length_ang": 1.182, "bond_order": 0.44}, {"atoms": "O12–H18", "length_ang": 1.232, "bond_order": 0.39}]}, {"point": "intermediate 2", "what": "an intermediate with the bond whole, and a new group other than water on the metal", "molecules": "W₂H₉O₁₀F", "free_energy_at_25_C_kJ_per_mol": {"ωB97M-V": -41.7, "PBE0-D3(BJ)": -15.4, "r²SCAN-D4": -38.3, "LC-ωPBE-D3(BJ)": -41.2, "CCSD(T)": -32.5, "ωB97M-V in C-PCM": -75.8}, "energy_without_thermal_terms_by_ωB97M-V_kJ_per_mol": -122.7, "centre": "W6", "centre's_charge": 2.1, "centre's_neighbours": [{"atoms": "W6–O5", "group": "OH(W), which leaves", "length_ang": 2.288, "bond_order": 0.24, "charge": -0.83, "hydrogen_bonds_accepted": 0}, {"atoms": "W6–O7", "group": "O", "length_ang": 1.732, "bond_order": 1.69, "charge": -0.7, "hydrogen_bonds_accepted": 0, "angle_from_the_leaving_atom": 88}, {"atoms": "W6–O8", "group": "O", "length_ang": 1.731, "bond_order": 1.7, "charge": -0.7, "hydrogen_bonds_accepted": 0, "angle_from_the_leaving_atom": 167}, {"atoms": "W6–O9", "group": "OH", "length_ang": 1.957, "bond_order": 0.71, "charge": -0.81, "hydrogen_bonds_accepted": 1, "angle_from_the_leaving_atom": 82}, {"atoms": "W6–F10", "group": "F", "length_ang": 1.934, "bond_order": 0.59, "charge": -0.57, "hydrogen_bonds_accepted": 0, "angle_from_the_leaving_atom": 78}, {"atoms": "W6–O11", "group": "OH₂", "length_ang": 2.301, "bond_order": 0.23, "charge": -0.74, "hydrogen_bonds_accepted": 0, "angle_from_the_leaving_atom": 79}]}, {"point": "saddle 3", "what": "Between the two ends of its descents, W6–O5 breaks.", "unstable_mode_per_cm": "67i", "that_mode_mostly_changes": ["O5–W6"], "free_energy_at_25_C_kJ_per_mol": {"ωB97M-V": -14.9, "PBE0-D3(BJ)": 3.2, "r²SCAN-D4": -19.2, "LC-ωPBE-D3(BJ)": -15.3, "CCSD(T)": 1.4, "ωB97M-V in C-PCM": -42.0}, "energy_without_thermal_terms_by_ωB97M-V_kJ_per_mol": -93.7, "centre": "W6", "centre's_charge": 2.14, "centre's_neighbours": [{"atoms": "W6–O5", "group": "OH(W), which leaves", "length_ang": 3.234, "bond_order": 0, "charge": -0.82, "hydrogen_bonds_accepted": 0}, {"atoms": "W6–O7", "group": "O", "length_ang": 1.722, "bond_order": 1.72, "charge": -0.68, "hydrogen_bonds_accepted": 0, "angle_from_the_leaving_atom": 176}, {"atoms": "W6–O8", "group": "O", "length_ang": 1.729, "bond_order": 1.69, "charge": -0.69, "hydrogen_bonds_accepted": 0, "angle_from_the_leaving_atom": 70}, {"atoms": "W6–F10", "group": "F", "length_ang": 1.928, "bond_order": 0.6, "charge": -0.56, "hydrogen_bonds_accepted": 0, "angle_from_the_leaving_atom": 77}, {"atoms": "W6–O11", "group": "OH", "length_ang": 1.937, "bond_order": 0.75, "charge": -0.79, "hydrogen_bonds_accepted": 1, "angle_from_the_leaving_atom": 81}, {"atoms": "W6–O12", "group": "OH₂", "length_ang": 2.183, "bond_order": 0.33, "charge": -0.72, "hydrogen_bonds_accepted": 0, "angle_from_the_leaving_atom": 72}]}, {"point": "the products' complex", "molecules": "WH₅O₅F + WH₄O₅", "free_energy_at_25_C_kJ_per_mol": {"ωB97M-V": -34.1, "PBE0-D3(BJ)": -13.9, "r²SCAN-D4": -31.5, "LC-ωPBE-D3(BJ)": -33.5, "CCSD(T)": -24.2, "ωB97M-V in C-PCM": -62.2}, "energy_without_thermal_terms_by_ωB97M-V_kJ_per_mol": -109.3, "centre": "W6", "centre's_charge": 2.11, "centre's_neighbours": [{"atoms": "W6–O5", "group": "O(W), which leaves", "length_ang": 4.485, "bond_order": 0, "charge": -0.73, "hydrogen_bonds_accepted": 1}, {"atoms": "W6–O7", "group": "O", "length_ang": 1.734, "bond_order": 1.67, "charge": -0.71, "hydrogen_bonds_accepted": 0}, {"atoms": "W6–O8", "group": "O", "length_ang": 1.729, "bond_order": 1.71, "charge": -0.69, "hydrogen_bonds_accepted": 0}, {"atoms": "W6–O9", "group": "OH", "length_ang": 1.953, "bond_order": 0.71, "charge": -0.81, "hydrogen_bonds_accepted": 1}, {"atoms": "W6–F10", "group": "F", "length_ang": 1.934, "bond_order": 0.59, "charge": -0.57, "hydrogen_bonds_accepted": 0}, {"atoms": "W6–O11", "group": "OH₂", "length_ang": 2.27, "bond_order": 0.25, "charge": -0.73, "hydrogen_bonds_accepted": 0}, {"atoms": "W6–O12", "group": "OH₂", "length_ang": 2.3, "bond_order": 0.23, "charge": -0.74, "hydrogen_bonds_accepted": 0}]}], "barrier": {"at_25_C_kJ_per_mol": {"ωB97M-V": 56.7, "PBE0-D3(BJ)": 44.2, "r²SCAN-D4": 45.3, "LC-ωPBE-D3(BJ)": 51.8, "CCSD(T)": 63.6, "ωB97M-V in C-PCM": 73.4}, "range_over_the_methods_kJ_per_mol": 29.2, "that_range_as_percent_of_ωB97M-V's_barrier": 52, "by_ωB97M-V_it_runs": "from intermediate 1 to saddle 2", "its_parts_by_ωB97M-V_kJ_per_mol": {"energy_in_a_vacuum": -53.5, "the_continuum": 127.8, "zero_point_energy": -16.3, "thermal_enthalpy": -2.0, "minus_T_times_entropy": 0.7}, "the_same_rise_by_the_structures'_B3LYP-D4_kJ_per_mol": 40.5}, "rates": [{"celsius": 25, "barrier_by_ωB97M-V_kJ_per_mol": 56.7, "log10_of_the_rate_per_second_with_1_mol_per_L_of_etchant": {"ωB97M-V": 2.9, "PBE0-D3(BJ)": 5.1, "r²SCAN-D4": 4.9, "LC-ωPBE-D3(BJ)": 3.7, "CCSD(T)": 1.7, "ωB97M-V in C-PCM": -0.1}}, {"celsius": 80, "barrier_by_ωB97M-V_kJ_per_mol": 57.5, "log10_of_the_rate_per_second_with_1_mol_per_L_of_etchant": {"ωB97M-V": 4.4, "PBE0-D3(BJ)": 6.1, "r²SCAN-D4": 6.0, "LC-ωPBE-D3(BJ)": 5.1, "CCSD(T)": 3.3, "ωB97M-V in C-PCM": 1.9}}], "net_reaction": {"about": "That bond's reaction with the neutral reagent, between separate molecules in the continuum with no explicit water, each at 1 mol/L but for water, which is pure. Against eight measured equilibria, ωB97M-V's net reactions are 28 kJ/mol (109%) too favourable for the four in which HF replaces a borate's OH, and 6 (47%) off on average for the rest. Against the NBS tables (Wagman et al., J. Phys. Chem. Ref. Data 11, Suppl. 2, 1982), ωB97M-V in SMD hydrates a lone HF 14 kJ/mol (43%) too weakly, and a water 4 kJ/mol (16%) too strongly, which by itself makes the side with HF too high.", "smiles": "F + [O]=[W](=[O])([OH])[O][W](=[O])(=[O])[OH] >> [O]=[W](=[O])([OH])[F] + [O]=[W](=[O])([OH])[OH]", "free_energy_at_25_C_kJ_per_mol": {"ωB97M-V": -12.1, "PBE0-D3(BJ)": -7.8, "r²SCAN-D4": -14.9, "LC-ωPBE-D3(BJ)": -10.4, "CCSD(T)": 1.3, "ωB97M-V in C-PCM": -11.5}, "energy_without_thermal_terms_by_ωB97M-V_kJ_per_mol": -3.3}, "other_saddles_or_held_points": {"about": "These are the structures' own B3LYP-D4 energies, with no thermal terms, above the reactants' complex. None is on the paths above.", "list": [{"between": ["the products' complex", "intermediate 1"], "is_a_saddle": true, "energy_kJ_per_mol": 11.8, "changing_bonds_ang": ["O–W 3.07"]}]}, "starts_in_the_search": 9844, "series": ["MO₂(OH)–OMO₂OH, in which what changes is the element M", "WO₂(OH)–OWO₂OH with each etchant"], "structures_ang": {"the separate cluster": ["O -0.228 2.588 -0.839", "W -0.956 1.049 -1.123", "O -0.570 0.574 -2.736", "O -2.811 1.260 -0.918", "O -0.239 -0.227 0.076", "W 1.154 -0.671 1.278", "O 2.332 -1.953 0.576", "O 2.083 0.738 1.639", "O 0.449 -1.233 2.748", "H -3.438 0.774 -1.482", "H 2.223 -2.899 0.780"], "the reactants' complex": ["O -2.049 1.684 -0.558", "W -1.891 -0.053 -0.678", "O -3.484 -0.669 -0.393", "O -1.400 -0.090 -2.525", "O -0.768 -0.304 0.816", "W 0.886 0.255 1.663", "O 2.319 1.507 1.941", "O 0.465 0.048 3.322", "O 1.798 -1.205 1.260", "F 1.445 -2.632 -0.670", "O -1.245 -2.286 -0.858", "O -0.231 2.211 1.447", "O 1.408 0.895 -0.571", "H -1.367 -0.942 -2.989", "H 1.637 -2.050 0.129", "H -1.620 -2.812 -1.583", "H 0.315 3.009 1.358", "H 2.780 1.846 1.157", "H -0.275 -2.456 -0.860", "H -0.915 2.246 0.734", "H 1.308 0.169 -1.210", "H 0.882 1.629 -0.931"], "saddle 1": ["O -2.035 2.326 -1.102", "W -1.496 0.730 -0.711", "O -2.263 0.381 0.820", "O -2.634 -0.205 -1.947", "O 0.273 1.167 0.014", "W 2.063 1.032 0.457", "O 2.910 2.306 -0.355", "O 2.242 1.287 2.164", "O 2.906 -0.564 -0.106", "F 0.878 -1.473 1.633", "O -0.583 -1.408 -0.619", "O -0.816 -0.449 2.922", "O -0.147 0.706 -2.596", "H -2.643 -1.175 -1.915", "H 2.756 -1.357 0.439", "H -0.063 -1.676 -1.393", "H -1.433 -0.095 2.225", "H 0.004 -1.535 0.165", "H 0.130 -1.007 2.264", "H -0.467 0.326 3.393", "H 0.812 0.615 -2.468", "H -0.394 0.069 -3.287"], "intermediate 1": ["O 0.880 -2.120 -0.308", "W -0.492 -1.598 0.645", "O -1.732 -2.746 0.281", "O -0.034 -2.290 2.389", "O -1.016 -0.129 -0.483", "W -0.811 1.005 -1.988", "O -1.539 0.025 -3.223", "O -2.021 2.200 -1.643", "O -1.802 -0.290 2.002", "F 0.299 2.104 -3.131", "O 1.137 -0.247 -2.267", "O 0.641 2.022 -0.517", "O 1.044 0.144 1.409", "H 1.963 -0.169 1.466", "H 1.203 -0.997 -1.625", "H -1.980 0.617 1.699", "H -1.574 -0.235 2.945", "H 0.905 1.416 0.219", "H 0.838 0.515 2.284", "H 1.460 2.389 -0.887", "H 1.966 0.251 -2.177", "H 0.668 -1.867 2.909"], "saddle 2": ["O -0.276 -2.394 0.894", "W 0.253 -2.260 -0.986", "O -1.107 -1.933 -2.011", "O 0.564 -3.951 -1.214", "O 0.161 -0.131 -0.282", "W 1.383 0.982 0.664", "O 2.739 0.802 -0.398", "O 0.669 2.530 0.361", "O -1.792 3.181 -0.806", "F 2.380 1.450 2.254", "O 0.682 -0.367 2.199", "O -2.130 0.599 -0.492", "O 1.891 -1.644 -1.751", "H 2.192 -0.728 -1.591", "H 0.292 -1.228 1.844", "H -2.485 0.187 -1.298", "H -2.108 1.596 -0.650", "H -0.962 0.226 -0.370", "H -0.910 3.175 -0.377", "H -2.348 3.740 -0.240", "H 1.228 -0.541 2.984", "H -0.316 -3.291 1.265"], "intermediate 2": ["O -2.087 1.416 2.147", "W -1.459 0.724 0.475", "O -0.538 2.060 -0.157", "O -2.972 0.769 -0.362", "O -0.507 -0.633 -0.681", "W 1.516 -0.977 -1.694", "O 1.367 -2.657 -1.300", "O 2.993 -0.866 -2.590", "O 2.174 -0.368 0.045", "F 0.314 -0.937 -3.208", "O 1.236 1.283 -2.027", "O -2.173 -1.323 1.318", "O 0.252 -0.009 1.792", "H 0.529 0.556 2.531", "H 0.620 1.711 -1.381", "H 2.751 0.414 0.042", "H 1.062 -0.167 1.221", "H -1.003 -1.466 -0.744", "H -1.598 -1.692 2.011", "H -3.071 -1.312 1.691", "H 2.068 1.782 -1.976", "H -1.475 1.694 2.847"], "saddle 3": ["O -3.050 -1.213 0.343", "W -1.561 -0.111 0.881", "O -1.624 1.149 -0.347", "O -2.318 0.616 2.261", "O 0.290 0.092 1.393", "W 2.322 1.219 -0.856", "O 3.498 1.821 -1.961", "O 3.027 -0.146 -0.063", "O -1.185 -2.075 2.066", "F 2.555 2.464 0.597", "O 1.165 0.168 -2.000", "O 0.521 2.451 -0.916", "O -0.580 -1.451 -0.753", "H -0.139 -2.255 -0.433", "H -1.654 -2.866 1.750", "H -0.273 -2.351 2.255", "H 0.675 0.615 -2.711", "H 0.957 -0.593 1.234", "H 0.535 3.226 -0.328", "H -0.359 1.970 -0.748", "H 0.108 -0.929 -1.246", "H -2.909 -1.800 -0.417"], "the products' complex": ["O -2.189 1.224 2.821", "W -1.341 1.631 1.155", "O 0.544 1.882 0.803", "O -1.880 3.257 0.955", "O -2.072 0.763 -0.168", "W 1.437 -1.627 -1.615", "O 1.123 -3.332 -1.661", "O 3.125 -1.501 -1.964", "O 1.543 -1.337 0.313", "F 0.765 -1.160 -3.367", "O 1.159 0.625 -1.545", "O -0.811 -1.445 -1.165", "O -0.338 -0.302 1.865", "H -0.946 -1.010 2.132", "H 0.563 1.026 -2.198", "H 0.844 2.801 0.704", "H 0.340 -0.718 1.257", "H 2.363 -0.927 0.633", "H -1.224 -0.621 -0.804", "H -1.181 -2.181 -0.653", "H 0.973 1.065 -0.676", "H -2.799 1.889 3.179"]}, "run_times": ["search by a learned potential (OrbMol-v2) plus a model of solvation, 6 runs (11 to 22 atoms): 97 to 1,841 s each on 16 vCPUs (AMD EPYC, Intel Xeon).", "convergence of saddles, with the descents to their ends, by B3LYP-D4 in C-PCM water, in PySCF, 9 runs (22 atoms): 500 to 1,142 s each on 8 vCPUs (AMD EPYC, Intel Xeon).", "relaxation of the lowest candidates by B3LYP-D4 in C-PCM water, in PySCF, 11 runs (11 to 22 atoms): 77 to 895 s each on 8 vCPUs (AMD EPYC, Intel Xeon).", "vibrations by B3LYP-D4 in C-PCM water, in PySCF, 10 runs (11 to 22 atoms): 156 to 1,835 s each on 16 vCPUs (AMD EPYC, Intel Xeon).", "def2-TZVPD single points in PySCF, in four functionals in SMD water, and in ωB97M-V also in C-PCM and a vacuum, 14 runs (22 atoms): 541 to 972 s each on 8 vCPUs (AMD EPYC, Intel Xeon).", "relaxation of the lowest candidates by B3LYP-D4 in C-PCM water, in PySCF, 8 runs (2 to 11 atoms): 12 to 117 s each on 4 vCPUs (AMD EPYC, Intel Xeon).", "vibrations by B3LYP-D4 in C-PCM water, in PySCF, 5 runs (2 to 11 atoms): 7 to 113 s each on 4 vCPUs (AMD EPYC, Intel Xeon).", "def2-TZVPD single points in PySCF, in four functionals in SMD water, and in ωB97M-V also in C-PCM and a vacuum, 6 runs (2 to 11 atoms): 11 to 511 s each on 4 vCPUs (AMD EPYC, Intel Xeon).", "search by a learned potential (OrbMol-v2) plus a model of solvation, 3 runs (2 to 7 atoms): 11 to 144 s each on 4 vCPUs (AMD EPYC)."]}